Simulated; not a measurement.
{"formula": "CuInS2", "space_group": "I-42d", "property": "electronic permittivity and Born charges", "method": {"name": "HSE06 perturbation theory, with the ions held, on the structure from r²SCAN", "program": "dft", "known_error": "In our tests of HSE06 on 19 crystals without moments, the electronic permittivity was typically 2% from the measured one, and at worst 35% too low."}, "notes": ["The structure's stability wasn't tested in HSE06.", "The remaining notes are on the crystal's structure and ground state.", "r²SCAN puts Cu's and Ag's filled d levels too high, so such a compound's gap is typically 0.6 to 1.1 eV too narrow, and can close."], "caution": "Some of these results are doubtful; see the notes after them.", "values": {"electronic_permittivity": null, "refractive_index": null, "principal_refractive_indices": null, "birefringence": null, "reflectance_below_the_gap": null, "electronic_polarisability_Å3_per_formula_unit": null, "electronic_permittivity_tensor": null, "born_charges_e": null}, "structure": {"cell": {"a": 5.521, "c": 11.132}, "sites": [["Cu", "4a", 0, 0, 0], ["In", "4b", 0, 0, 0.5], ["S", "8d", 0.2217, 0.25, 0.125]], "relaxed_in": "r²SCAN", "starting_structure": "a measured one from the Crystallography Open Database"}, "ground_state": {"method": "r²SCAN", "program": "dft", "energy_above_hull_meV_per_atom": 0, "magnetic_order": "none"}, "notes_on_the_results": {"notes": ["The numbers that follow are only as calculated, and are too unsure to count as results. The response to a field didn't converge with the k-points of our usual mesh, and no finer one was run.", "Electronic permittivity ε∞, with the ions held: 6.69 in the plane of a and b and 6.55 along c, with a mean of 6.64. Well below the gap and above the vibrations, the mean gives a refractive index of 2.577, and the birefringence is 0.027, with the lower index for a field along c.", "Born charges in e, as means over directions: Cu +0.85, In +2.90, S −1.88 (principal values −2.59, −1.71 and −1.33).", "Where the gap without exact exchange is narrow or closed, as it is here, HSE06's electronic permittivity can be far off."]}, "run_times": {"this_property": ["HSE06 single point (8 atoms, 75 k-points): 26 s on 16 vCPUs (AMD EPYC).", "HSE06 DFPT permittivity and Born charges with their ground state (8 atoms, 75 k-points): 6.6 min on 16 vCPUs (AMD EPYC).", "Together these used 1.9 vCPU-hours."]}}